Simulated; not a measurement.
{"property": "cleavage", "host": "Ru", "host_structure": "hcp", "plane": "(0 1 -1 2)", "series": ["The cleavage of hcp Ru", "The cleavage of hcp crystals on (0 1 -1 2)"], "definition": "The work of separation is the energy to part the crystal at a cut, per unit area, and so is the sum of the two new faces' energies. The rigid one moves the two sides apart with no atom relaxed, and the traction is its slope with the opening. The cut is the one with the lowest relaxed work that was found in the plane's own cell, and the lowest work also counts any wider cell that was searched. Griffith's toughness is the stress intensity at which a sharp mode-I crack on this plane releases the lowest work, by anisotropic elasticity in plane strain. It is given as a range over the directions of the crack's front. It leaves out lattice trapping and plastic flow, so a ductile metal's real toughness is far higher. The z axis is the plane's normal, so a slab's upper face is (0 1 -1 2).", "method": "r²SCAN in VASP 6.6.1 (a patched build), on 20 atoms that are 15.8 Å thick, in a cell of 2.70 × 6.33 Å, with about 12.5 Å of vacuum once they're apart. The learned potential PET-MAD ranked 4 cuts of the plane's own cell, and searched the lowest for other forms, in 98 relaxations from shakes and bursts of heat. It searched 3 doubled cells likewise, for reconstructions and stepped cuts, in 290 more. r²SCAN then relaxed the starts that are listed, and every value and structure here is DFT's. No atom was added or removed, and a reconstruction of a longer period would be missed. Proposed forms in which a layer peels off, or a whole dense plane of a clean face slides onto other sites, were left out, since in a metastable crystal they begin another phase. The slab's middle, with 6 of its atoms, was held as in the crystal. The rest was relaxed on 72 k-points, and the energy is on 192 k-points, with Methfessel–Paxton smearing of 0.16 eV and, where its faces differ, a dipole correction. A relaxation had that only if the slab has a gap and its two vacuum levels differ by over 1 eV. The closed cell has the same points in the plane, and its cut was opened by lengthening its third vector, with fewer points along that as it opens, which can move the curve's tail by up to 3% of the work. All values are from plane waves to 600 eV and the PAW dataset Ru_sv_GW. Stresses were corrected for the basis's Pulay stress. Moments, parallel on each face, were tried on any d elements among the atoms that lose bonds. A magnetic state is given if it's over 4 meV lower, so where moments are just setting in, a traction can be too high by a few per cent of the peak. PBEsol, RPBE and r²SCAN+rVV10 repeated the key energies, and the traction at r²SCAN's peak, as single points on its structures, strained to their own lattices, but for r²SCAN+rVV10, which is on r²SCAN's. The other functionals had the starting moments of r²SCAN's magnetic states, and tried no others. Bader's charges are from critic2. Neighbours are listed out to 3.22 Å, or to 1.22 times the nearest one's distance if that is more, and gaps are those on the k-mesh. There is no spin–orbit coupling, zero-point motion or temperature.", "known_errors": "The main method missed its check against published measurements, most of them taken from abstracts or at second hand: Griffith's toughness was off by 64% (1.3 MPa√m) at the median of 12 measured planes of metallic crystals, and too low in 9, as plastic flow adds to the real one, and the order was right in 60% of the pairs whose measurements differ by over 30%. The plane of lowest toughness was one that is seen to cleave most readily in 36 of 47 crystals. In a sample of planes, a finer k-mesh or a thicker slab moved the work by under 1%, but by 3% where a face reconstructs deeply. Single points in a second code, our DFT code, on the same structures gave most works within 2%, and all within about 4%. With dispersion a slab still attracts its images: twice the vacuum raised such functionals' works by up to 0.013 J/m², which is 3% of a layered crystal's. A harder search of the wider cells was then added wherever a wider form competes, except in metallic elements, but such a plane may have a still lower one. The traction is that of the cut of the lowest rigid work, and on the learned potential another cut's peak is over 10% lower in 4% of planes.", "rigid_work_of_separation_J_per_m2": {"r2SCAN": 7.02, "PBEsol": 7.49, "RPBE": 5.98, "r2SCAN+rVV10": 7.89}, "relaxed_work_of_separation_J_per_m2": {"r2SCAN": 6.67, "PBEsol": 7.14, "RPBE": 5.69, "r2SCAN+rVV10": 7.52}, "agreement_on_the_lowest_work": "The methods span 1.83 J/m², or 27% of their mean size.", "peak_traction_GPa": {"r2SCAN": 43.0, "PBEsol": 45.6, "RPBE": 37.9, "r2SCAN+rVV10": 45.4}, "agreement_on_the_traction": "The methods span 7.7 GPa, or 18% of their mean size.", "opening_at_the_peak_r2SCAN_ang": 0.53, "Griffith_toughness_r2SCAN_MPa_sqrt_m": [1.91, 1.94], "stiffness_along_the_normal_r2SCAN_GPa": 619, "cut": {"bonds_broken_in_the_cell": "6 Ru–Ru of 2.64 Å, 4 Ru–Ru of 2.70 Å", "outermost_atoms": "1 Ru on both faces", "gap_between_its_atomic_planes_ang": 0.53, "bonds_broken_per_nm2": 58.4, "rigid_work_per_broken_bond_r2SCAN_eV": 0.75}, "perfect_crystal_r2SCAN": {"space_group": "P6_3/mmc (194)", "conventional_cell_to_which_the_indices_refer": {"a_ang": 2.704, "c_ang": 4.26, "gamma": 120.0}, "atoms": [{"element": "Ru", "neighbours_ang": "6 Ru at 2.641, 6 Ru at 2.704", "bader_charge_e": 0.0}]}, "rigid_opening_r2SCAN": {"columns": ["opening_ang", "energy_J_per_m2", "traction_GPa"], "rows": ["0 | 0.0 | -0.05", "0.15 | 0.203 | 25.0", "0.3 | 0.682 | 37.6", "0.45 | 1.287 | 42.4", "0.53 | 1.627 | 43.0", "0.6 | 1.926 | 42.7", "0.8 | 2.752 | 39.7", "1.05 | 3.673 | 34.0", "1.4 | 4.707 | 25.5", "1.9 | 5.714 | 15.6", "2.6 | 6.466 | 7.07", "3.6 | 6.873 | 2.16", "apart | 7.024 | –"]}, "starts_on_the_coarser_mesh_r2SCAN": [{"start": "the rigid cut", "cut": {"bonds_broken_in_the_cell": "6 Ru–Ru of 2.64 Å, 4 Ru–Ru of 2.70 Å", "outermost_atoms": "1 Ru on both faces", "gap_between_its_atomic_planes_ang": 1.05}, "work_J_per_m2": 6.79}, {"start": "the rigid cut", "work_J_per_m2": 6.67, "ended": "as the one given"}, {"start": "the rigid cut", "cut": {"bonds_broken_in_the_cell": "8 Ru–Ru of 2.64 Å, 4 Ru–Ru of 2.70 Å", "outermost_atoms": "1 Ru on both faces", "shape": "the sides interlock by 0.53 Å"}, "work_J_per_m2": 7.82}, {"start": "a trial of moments", "cut": {"bonds_broken_in_the_cell": "6 Ru–Ru of 2.64 Å, 4 Ru–Ru of 2.70 Å", "outermost_atoms": "1 Ru on both faces", "gap_between_its_atomic_planes_ang": 1.05}, "work_J_per_m2": 6.77}, {"start": "a shake of the best", "work_J_per_m2": 6.67}, {"start": "the potential's lowest", "cells": 2, "cut": "another, which is stepped", "work_J_per_m2": 6.74}], "relaxed_slab_r2SCAN": {"work_function_eV": 4.59, "outermost_atoms_of_either_face": [{"element": "Ru", "depth_ang": 0.0, "moved_outwards_ang": -0.14, "moved_sideways_ang": 0.01, "neighbours_ang": "1 Ru at 2.477, 4 Ru at 2.589, 2 Ru at 2.704", "bader_charge_e": -0.08}, {"element": "Ru", "depth_ang": 0.95, "moved_outwards_ang": -0.05, "moved_sideways_ang": 0.04, "neighbours_ang": "2 Ru at 2.584, 2 Ru at 2.622, 2 Ru at 2.642, 1 Ru at 2.692, 2 Ru at 2.704", "bader_charge_e": -0.02}, {"element": "Ru", "depth_ang": 1.42, "moved_outwards_ang": 0.01, "moved_sideways_ang": 0.02, "neighbours_ang": "2 Ru at 2.594, 2 Ru at 2.614, 1 Ru at 2.637, 1 Ru at 2.692, 2 Ru at 2.704, 2 Ru at 2.726", "bader_charge_e": -0.01}, {"element": "Ru", "depth_ang": 2.46, "moved_outwards_ang": 0.02, "moved_sideways_ang": 0.01, "neighbours_ang": "1 Ru at 2.477, 2 Ru at 2.614, 2 Ru at 2.642, 1 Ru at 2.653, 2 Ru at 2.667, 2 Ru at 2.704, 2 Ru at 2.719", "bader_charge_e": 0.09}], "structure": {"cell_ang": [[2.704, 0.0, 0.0], [0.0, 6.332, 0.0], [0.0, 0.0, 27.7]], "atoms_ang": ["Ru 0.000 -0.453 6.393", "Ru -1.352 1.532 7.347", "Ru 1.352 -2.148 7.817", "Ru 0.000 -0.166 8.854", "Ru 2.704 -3.903 9.406", "Ru 1.352 -1.909 10.444", "Ru 4.056 -5.639 10.986", "Ru 2.704 -3.625 12.028", "Ru 5.408 -7.368 12.553", "Ru 4.056 -5.357 13.604", "Ru 6.760 -9.100 14.129", "Ru 5.408 -7.090 15.180", "Ru 8.113 -10.833 15.705", "Ru 6.760 -8.819 16.746", "Ru 9.465 -12.549 17.289", "Ru 8.113 -10.555 18.326", "Ru 10.817 -14.292 18.879", "Ru 9.465 -12.309 19.915", "Ru 12.169 -15.990 20.386", "Ru 10.817 -14.004 21.340"]}}, "run_times": ["r²SCAN relaxation of the crystal, in VASP (2 atoms): 491 s on 16 vCPUs (AMD EPYC).", "a search of cuts and their faces on the learned potential PET-MAD (20 atoms): 306 s on 16 vCPUs (AMD EPYC).", "r²SCAN relaxation of a slab, in VASP, 4 runs (20 atoms): 3,102 to 6,164 s each on 16 vCPUs (AMD EPYC).", "r²SCAN trial of moments, in VASP (20 atoms): 2,986 s on 16 vCPUs (AMD EPYC).", "r²SCAN relaxation of a slab, from a shake, in VASP (20 atoms): 3,078 s on 16 vCPUs (Intel Xeon).", "r²SCAN single point of a slab, in VASP, 5 runs (20 atoms): 823 to 8,939 s each on 16 vCPUs (AMD EPYC, Intel Xeon).", "r²SCAN single point of the closed cell, in VASP (20 atoms): 3,296 s on 16 vCPUs (AMD EPYC).", "r²SCAN single point of a partly opened cut, in VASP, 11 runs (20 atoms): 2,537 to 7,361 s each on 16 vCPUs (AMD EPYC, Intel Xeon).", "PBEsol relaxation of the crystal, in VASP (2 atoms): 73 s on 16 vCPUs (AMD EPYC).", "PBEsol single point of the closed cell, in VASP (20 atoms): 2,693 s on 16 vCPUs (AMD EPYC).", "PBEsol single point of a slab, in VASP, 2 runs (20 atoms): 1,160 to 1,334 s each on 16 vCPUs (AMD EPYC, Intel Xeon).", "PBEsol single point of a partly opened cut, in VASP (20 atoms): 1,640 s on 16 vCPUs (Intel Xeon).", "RPBE relaxation of the crystal, in VASP (2 atoms): 80 s on 16 vCPUs (AMD EPYC).", "RPBE single point of the closed cell, in VASP (20 atoms): 2,661 s on 16 vCPUs (AMD EPYC).", "RPBE single point of a slab, in VASP, 2 runs (20 atoms): 2,177 to 2,458 s each on 16 vCPUs (AMD EPYC).", "RPBE single point of a partly opened cut, in VASP (20 atoms): 2,268 s on 16 vCPUs (AMD EPYC).", "r²SCAN+rVV10 single point of the closed cell, in VASP (20 atoms): 3,283 s on 16 vCPUs (AMD EPYC).", "r²SCAN+rVV10 single point of a slab, in VASP, 2 runs (20 atoms): 3,713 to 4,705 s each on 16 vCPUs (AMD EPYC).", "r²SCAN+rVV10 single point of a partly opened cut, in VASP (20 atoms): 4,862 s on 16 vCPUs (AMD EPYC).", "a search of faces in a wider cell on the learned potential PET-MAD, 3 runs (40 atoms): 415 to 684 s each on 16 vCPUs (AMD EPYC).", "r²SCAN relaxation of a slab, in VASP, 2 runs (40 atoms): 5,730 to 7,735 s each on 32 vCPUs (AMD EPYC).", "r²SCAN phonons and stiffness of the unstrained crystal, in VASP (36 atoms): 9,406 s on 32 vCPUs (AMD EPYC)."]}